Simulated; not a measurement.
{"formula": "CaVAsO6", "space_group": "P-31c", "property": "band gap under pressure", "method": {"name": "r²SCAN, from cells of slightly less and more volume with the shape and atoms relaxed, at 0 K", "program": "dft", "known_error": "In our tests of r²SCAN on nine mostly stiff crystals without moments, the gap's dE/d ln V was on average 1.0 eV from the measured one and its dE/dP 7 meV per GPa, though a soft crystal's error per GPa can be many times that."}, "notes": ["The remaining notes are on the crystal's structure and ground state.", "The gap in r²SCAN is typically 20 to 30% too narrow, by our tests."], "caution": "Some of these results are doubtful; see the notes after them.", "values": {"gap_slope_with_pressure_meV_per_GPa": 6.0, "gap_slope_with_log_volume_eV": -0.68, "least_direct_gap_slope_with_log_volume_eV": -0.8, "hydrostatic_bulk_modulus_GPa": 113}, "structure": {"cell": {"a": 4.913, "c": 10.053}, "sites": [["Ca", "2b", 0, 0, 0], ["V", "2c", "1/3", "2/3", 0.25], ["As", "2d", "2/3", "1/3", 0.25], ["O", "12i", 0.0067, 0.383, 0.6476]], "relaxed_in": "r²SCAN", "starting_structure": "a calculated one from the Alexandria database"}, "ground_state": {"method": "r²SCAN", "program": "dft", "energy_above_hull_meV_per_atom": 62, "band_gap_eV": 1.97, "magnetic_order": "none"}, "notes_on_the_results": {"notes": ["With 2% less and more volume (steps of 0.02 in ln V), and the shape and atoms relaxed, the pressure changes by +2.37 and −2.15 GPa, which is a bulk modulus of 113 GPa. Each 1% of volume changes a by 0.17% and c by 0.66%.", "The r²SCAN gap changes by +13 meV when squeezed and by −14 meV when stretched, so dE/d ln V is −0.68 eV and dE/dP is 6.0 meV per GPa.", "The least direct gap changes by +16 meV when squeezed and by −16 meV when stretched, so its dE/d ln V is −0.80 eV and its dE/dP is 7.1 meV per GPa.", "A slope of under 1 eV in the volume is within the method's error, so even its sign is unsure."]}, "run_times": {"this_property": ["r²SCAN relaxation in a fixed cell, 5 runs (18 atoms, 256 k-points): from 8 s (2 steps) to 15 s (4 steps) on 16 vCPUs (AMD EPYC), summing to 52 s.", "r²SCAN single point with band energies, 3 runs (18 atoms, bands at 30 k-points): from 12 s (75 k-points) to 13 s (48 k-points) on 4 vCPUs (AMD EPYC), summing to 37 s.", "Together these used 16 vCPU-minutes."]}}